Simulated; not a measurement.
{"formula": "FePt12Zn3", "space_group": "P4/mmm", "property": "magnetic moments under pressure", "method": {"name": "r²SCAN, from cells of slightly less and more volume with the shape and atoms relaxed, at 0 K", "program": "dft", "known_error": "In our tests of r²SCAN on three strongly magnetic metals, the net moment's fall with pressure was within 12% of the measured one in two of them, but three times too small in YFe₂, and in 29 crystals whose d ln m/d ln V was 1 or more, another meta-GGA found no magnetic order in half, and typically differed by a factor of two in the rest."}, "notes": ["The values leave out spin–orbit coupling.", "The remaining notes are on the crystal's structure and ground state.", "r²SCAN can give a metal moments that are too large, or that the real one lacks, and can choose the wrong order."], "caution": "The crystal's structure or ground state is in some doubt; see the notes after the results.", "values": {"log_moment_slope_with_log_volume": 0.72, "hydrostatic_bulk_modulus_GPa": 238}, "structure": {"cell": {"a": 3.897, "c": 15.532}, "sites": [["Fe", "1a", 0, 0, 0], ["Pt", "1c", 0.5, 0.5, 0], ["Pt", "1d", 0.5, 0.5, 0.5], ["Pt", "2h", 0.5, 0.5, 0.249], ["Pt", "4i", 0, 0.5, 0.123], ["Pt", "4i", 0, 0.5, 0.3747], ["Zn", "1b", 0, 0, 0.5], ["Zn", "2g", 0, 0, 0.2505]], "relaxed_in": "r²SCAN", "starting_structure": "a calculated one from the Alexandria database"}, "ground_state": {"method": "r²SCAN", "program": "dft", "energy_above_hull_meV_per_atom": 0, "magnetic_order": "antiferromagnetic", "kind_of_order_is_decided_in_this_method": false}, "notes_on_the_results": {"notes": ["With 2% less and more volume (steps of 0.02 in ln V), and the shape and atoms relaxed, in the same magnetic order, the pressure changes by +5.00 and −4.50 GPa, which is a bulk modulus of 238 GPa. Each 1% of volume changes a by 0.34% and c by 0.33%.", "The integral of the spin density's size, which is 0.33 μB per atom, changes by −1.40% when squeezed and by +1.48% when stretched, so d ln m/d ln V is 0.72.", "The remaining notes are on the crystal's structure and ground state.", "The magnetic order is undecided, since the lowest states are too close to rank with confidence."]}, "run_times": {"this_property": ["r²SCAN relaxation in a fixed cell, 7 runs (32 atoms, 196 k-points, spin-polarised): from 70 s (1 step) to 3.7 min (4 steps) on 16 vCPUs, summing to 16 min."]}}